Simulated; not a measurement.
{"formula": "Rb2CuZnF6", "space_group": "Pmmm", "property": "orbital make-up of the electronic states", "method": {"name": "r²SCAN+U (U = 3 eV on Cu), with Löwdin's projections of the states", "program": "our DFT code", "known_error": "In our tests on eleven compounds of Cr to Ni, VASP's U, which acts on other orbitals than our DFT code's, gave the d states 1 to 9 points more of the valence edge, in one made the lowest empty state another band's, and moved the d states' centre up by up to 0.4 eV and the anion's p down by up to 0.6 in the five where those were compared, while another choice of orbitals often changes a share by 10 to 60% of itself."}, "notes": ["Our DFT code projects the states on free atoms' orbitals, made orthogonal by Löwdin's method, and our own script averages over energy, so counts and shares are approximate.", "A shell's centre is the mean energy of the middle 80% of its filled states, over all its element's atoms, and its marks are the means around their 10% and 90% points. Its count includes its share of the bonds, so a formally empty shell has one too.", "What a shell has below the lowest energy that is counted, as in the 2s bands of N, O and F, is left out, so its count can be short.", "In our tests against measurement (in arXiv:1505.05245 and arXiv:2007.11150), r²SCAN put the d states of Zn and Cd 1.6 to 3.2 eV too high.", "Energies are from the valence-band top, and states are counted down to −12 eV, or −17 for Rb 4p and Zn 3d. A shell may have gaps between its marks, so its centre is a mean and needn't be a level. Weight in a distant band can pull a mark far out, and the centre too.", "The U lowers the filled states of the shell that it acts on and raises the empty ones, so these figures depend on its size.", "The shares of the highest filled and the lowest empty state are means over any states that are degenerate with them. Those within 0.3 eV can differ, since a flatter band nearby can outweigh that state.", "The rest of the states lies in shells that aren't named, such as most elements' outer s, or in no orbital, as between the atoms. Most metals' empty p shells aren't projected on, so their neighbours' counts and shares take in part of that weight.", "These states are calculated without spin–orbit coupling, which would split Rb 4p.", "The remaining notes are on the crystal's structure and ground state.", "In our tests on five chlorides and bromides, the gap in r²SCAN with a U was up to 1.5 eV too narrow. We have tested no fluoride, whose gap may be several eV too narrow.", "r²SCAN+U can choose the wrong magnetic order, or give one to a crystal that really has none.", "With a U, an order of the d orbitals can distort a crystal far more than it really does."], "caution": "The crystal's structure or ground state is in some doubt; see the notes after the results.", "structure": {"cell": {"a": 3.977, "b": 4.139, "c": 8.364}, "sites": [["Rb", "2q", 0, 0, 0.2516], ["Cu", "1f", 0.5, 0.5, 0], ["Zn", "1h", 0.5, 0.5, 0.5], ["F", "1b", 0.5, 0, 0], ["F", "1d", 0.5, 0, 0.5], ["F", "1e", 0, 0.5, 0], ["F", "1g", 0, 0.5, 0.5], ["F", "2t", 0.5, 0.5, 0.2526]], "relaxed_in": "r²SCAN+U (U = 3 eV on Cu)", "starting_structure": "a calculated one, made by putting other elements into a structure from the Materials Project or the Crystallography Open Database and relaxing it with the learned potential PET-OMat"}, "values": {"filled_shells": {"Rb 4p": {"electrons_per_atom": 6.0, "centre_eV": -7.97, "lower_mark_eV": -8.2, "upper_mark_eV": -7.1}, "Cu 3d": {"electrons_per_atom": 9.1, "centre_eV": -3.7, "lower_mark_eV": -5.6, "upper_mark_eV": -1.5}, "Zn 3d": {"electrons_per_atom": 10.0, "centre_eV": -3.58, "lower_mark_eV": -5.0, "upper_mark_eV": -1.6}, "F 2p": {"electrons_per_atom": 5.8, "centre_eV": -2.84, "lower_mark_eV": -5.2, "upper_mark_eV": -1.6}}, "shares_within_0.3_eV_of_the_valence_band_top_percent": {"F 2p": 55, "Cu 3d": 30, "Zn 3d": 14, "the rest": 1}, "shares_within_0.3_eV_of_the_conduction_band_bottom_percent": {"Cu 3d": 82, "F 2p": 15, "the rest": 3}, "shares_of_the_highest_filled_state_percent": {"F 2p": 56, "Cu 3d": 29, "Zn 3d": 14, "the rest": 1}, "shares_of_the_lowest_empty_state_percent": {"Cu 3d": 83, "F 2p": 12, "the rest": 5}}, "ground_state": {"method": "r²SCAN+U", "program": "our DFT code", "energy_above_hull_meV_per_atom": 26, "magnetic_order": "antiferromagnetic"}, "notes_on_the_results": {"notes": ["The highest energy at which Rb 4p holds most of the states is −7.64 eV, and the next band begins 0.70 eV above that.", "The remaining notes are on the crystal's structure and ground state.", "The crystal's relaxation began in space group P4/mmm with 10 atoms in the primitive cell, and didn't keep that symmetry.", "The electrons with a U may settle in several states, and this is the lowest that a search found in this cell."]}, "run_times": {"this_property": ["Our DFT code, r²SCAN+U single point with density of states (20 atoms, 5×5×5 k-mesh, 10×10×10 k-mesh for the density of states, spin-polarised): 87 s on 16 vCPUs (Intel Xeon)."]}}